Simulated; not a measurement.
{"formula": "YS", "space_group": "Fm-3m", "property": "formation and cohesive energy", "units": {"formation energy": "eV per atom", "cohesive energy": "eV per atom"}, "notes": ["The measured volume is a single paper's, mostly at room temperature, and other papers' can differ from it by 1 or 2%.", "These energies are for 0 K, without zero-point motion, and without spin–orbit coupling unless their method names it.", "The starting structure is a measured one from the Crystallography Open Database, with 2 atoms in the primitive cell.", "A method without structure_from relaxed the crystal itself. Its time sums all of its runs on this crystal, with any search of magnetic orders. A method with structure_from starts from that ground state, whose runs its time leaves out, and so does one with relaxed_again_from, which then relaxes the crystal by its own method. Runs on elements and free atoms, which many crystals share, are mostly left out too. Machines differ, so like runs' times can differ severalfold. K-points are counted before symmetry."], "calculated": {"the local density approximation": [{"method": "LDA", "program": "our DFT code", "notes": ["Its PAW files were made for PBE, and in tests two programs' LDA formation energies typically differed by 0.01 eV per atom, and by 0.02 in oxides."], "values": {"formation energy": -2.233}, "volume_above_measured_percent": -3.8, "vCPU_hours": 0.024, "longest_run": "Our DFT code, LDA relaxation (2 atoms, 13×13×13 k-mesh, 5 steps): 6 s on 4 vCPUs (AMD EPYC)"}], "GGAs": [{"method": "BLYP", "program": "our DFT code", "values": {"formation energy": -2.024}, "volume_above_measured_percent": 7.4, "vCPU_hours": 0.029, "longest_run": "Our DFT code, BLYP relaxation (2 atoms, 17×17×17 k-mesh, 4 steps): 8 s on 4 vCPUs (AMD EPYC)"}, {"method": "PBE", "program": "our DFT code", "values": {"formation energy": -2.031}, "volume_above_measured_percent": 2.3, "vCPU_hours": 0.026, "longest_run": "Our DFT code, PBE relaxation (2 atoms, 17×17×17 k-mesh, 4 steps): 8 s on 4 vCPUs (Intel Xeon)"}, {"method": "PBEsol", "program": "our DFT code", "values": {"formation energy": -2.148}, "volume_above_measured_percent": -1.5, "vCPU_hours": 0.028, "longest_run": "Our DFT code, PBEsol relaxation (2 atoms, 17×17×17 k-mesh, 4 steps): 8 s on 4 vCPUs (Intel Xeon)"}, {"method": "revPBE", "program": "our DFT code", "values": {"formation energy": -1.93}, "volume_above_measured_percent": 4.2, "vCPU_hours": 0.026, "longest_run": "Our DFT code, revPBE relaxation (2 atoms, 17×17×17 k-mesh, 4 steps): 8 s on 4 vCPUs (Intel Xeon)"}, {"method": "RPBE", "program": "our DFT code", "values": {"formation energy": -1.905}, "volume_above_measured_percent": 4.9, "vCPU_hours": 0.024, "longest_run": "Our DFT code, RPBE relaxation (2 atoms, 17×17×17 k-mesh, 4 steps): 7 s on 4 vCPUs (Intel Xeon)"}], "GGAs with dispersion forces": [{"method": "BEEF-vdW", "program": "VASP 6.6.1", "values": {"formation energy": -2.014}, "volume_above_measured_percent": 3.0}, {"method": "optB86b-vdW", "program": "VASP 6.6.1", "values": {"formation energy": -2.169}, "volume_above_measured_percent": 0.5}, {"method": "PBE+D3", "program": "our DFT code", "values": {"formation energy": -2.169}, "volume_above_measured_percent": -1.1, "vCPU_hours": 0.022, "longest_run": "Our DFT code, PBE+D3 relaxation (2 atoms, 13×13×13 k-mesh, 5 steps): 5 s on 4 vCPUs (Intel Xeon)"}, {"method": "rev-vdW-DF2", "program": "VASP 6.6.1", "values": {"formation energy": -2.163}, "volume_above_measured_percent": 0.8}, {"method": "revPBE+D3", "program": "our DFT code", "values": {"formation energy": -2.213}, "volume_above_measured_percent": -2.5, "vCPU_hours": 0.024, "longest_run": "Our DFT code, revPBE+D3 relaxation (2 atoms, 17×17×17 k-mesh, 4 steps): 6 s on 4 vCPUs (AMD EPYC)"}, {"method": "rVV10", "program": "VASP 6.6.1", "values": {"formation energy": -2.071}, "volume_above_measured_percent": 4.7}, {"method": "vdW-DF-cx", "program": "VASP 6.6.1", "values": {"formation energy": -2.182}, "volume_above_measured_percent": -0.6}, {"method": "vdW-DF2", "program": "VASP 6.6.1", "values": {"formation energy": -2.076}, "volume_above_measured_percent": 9.7}, {"method": "vdW-DF3-opt2", "program": "VASP 6.6.1", "values": {"formation energy": -2.176}, "volume_above_measured_percent": 0.3}], "meta-GGAs": [{"method": "LAK", "program": "VASP 6.6.1", "values": {"formation energy": -2.123}, "volume_above_measured_percent": 5.6, "notes_on_the_results": {"notes": ["Its formation energy is from hcp Y (space group P6_3/mmc, ferromagnetic in LAK, unlike the real metal) and orthorhombic S₈ (space group Fddd)."]}}, {"method": "MS2", "program": "VASP 6.6.1", "values": {"formation energy": -2.16}, "volume_above_measured_percent": 1.4, "notes_on_the_results": {"notes": ["Its formation energy is from hcp Y (space group P6_3/mmc, ferromagnetic in MS2, unlike the real metal) and orthorhombic S₈ (space group Fddd)."]}}, {"method": "revTPSS", "program": "VASP 6.6.1", "notes": ["In our tests this functional took one or more elements, which it isn't run on, to energies that seem too low by over 0.1 eV per atom. A compound could do the same."], "values": {"formation energy": -2.158}, "volume_above_measured_percent": 1.5}, {"method": "r²SCAN", "program": "our DFT code", "values": {"formation energy": -2.264, "cohesive energy": 5.8}, "volume_above_measured_percent": 2.1, "vCPU_hours": 0.039, "longest_run": "Our DFT code, r²SCAN relaxation (2 atoms, 17×17×17 k-mesh, 4 steps): 10 s on 4 vCPUs (Intel Xeon)", "notes_on_the_results": {"notes": ["Its formation energy is from hcp Y (space group P6_3/mmc, ferromagnetic in r²SCAN, unlike the real metal; the moments lower it by about 40 meV per atom) and orthorhombic S₈ (space group Fddd)."]}}, {"method": "r²SCAN", "program": "VASP 6.6.1", "values": {"formation energy": -2.26, "cohesive energy": 5.79}, "volume_above_measured_percent": 2.2, "notes_on_the_results": {"notes": ["Its formation energy is from hcp Y (space group P6_3/mmc, ferromagnetic in r²SCAN, unlike the real metal; the moments lower it by about 40 meV per atom) and orthorhombic S₈ (space group Fddd)."]}}, {"method": "r²SCAN+D3", "program": "our DFT code", "values": {"formation energy": -2.324}, "volume_above_measured_percent": 0.6, "vCPU_hours": 0.04, "longest_run": "Our DFT code, r²SCAN+D3 relaxation (2 atoms, 17×17×17 k-mesh, 4 steps): 12 s on 4 vCPUs (Intel Xeon)", "notes_on_the_results": {"notes": ["Its formation energy is from hcp Y (space group P6_3/mmc, ferromagnetic in r²SCAN+D3, unlike the real metal; the moments lower it by about 40 meV per atom) and orthorhombic S₈ (space group Fddd)."]}}, {"method": "r²SCAN+D4", "program": "our DFT code", "values": {"formation energy": -2.302}, "volume_above_measured_percent": 1.2, "vCPU_hours": 0.043, "longest_run": "Our DFT code, r²SCAN+D4 relaxation (2 atoms, 17×17×17 k-mesh, 4 steps): 10 s on 4 vCPUs (AMD EPYC)", "notes_on_the_results": {"notes": ["Its formation energy is from hcp Y (space group P6_3/mmc, ferromagnetic in r²SCAN+D4, unlike the real metal; the moments lower it by about 40 meV per atom) and orthorhombic S₈ (space group Fddd)."]}}, {"method": "r²SCAN+rVV10", "program": "our DFT code", "values": {"formation energy": -2.308, "cohesive energy": 6.02}, "volume_above_measured_percent": 1.2, "vCPU_hours": 0.047, "longest_run": "Our DFT code, r²SCAN+rVV10 relaxation (2 atoms, 13×13×13 k-mesh, 5 steps): 11 s on 4 vCPUs (Intel Xeon)", "notes_on_the_results": {"notes": ["Its formation energy is from hcp Y (space group P6_3/mmc, ferromagnetic in r²SCAN+rVV10, unlike the real metal; the moments lower it by about 40 meV per atom) and orthorhombic S₈ (space group Fddd)."]}}, {"method": "SCAN", "program": "VASP 6.6.1", "values": {"formation energy": -2.263}, "volume_above_measured_percent": 2.0, "notes_on_the_results": {"notes": ["Its formation energy is from hcp Y (space group P6_3/mmc, ferromagnetic in SCAN, unlike the real metal) and orthorhombic S₈ (space group Fddd)."]}}], "hybrid functionals": [{"method": "B3LYP", "program": "our DFT code", "values": {"formation energy": -2.169}, "volume_above_measured_percent": 5.0, "vCPU_hours": 0.43, "longest_run": "Our DFT code, B3LYP relaxation (2 atoms, 1,024 k-points, 5 steps): 78 s on 16 vCPUs (Intel Xeon)", "notes_on_the_results": {"notes": ["Its formation energy is from hcp Y (space group P6_3/mmc, antiferromagnetic in the lowest state that our search found in B3LYP, unlike the real metal) and orthorhombic S₈ (space group Fddd)."]}}, {"method": "HSE06", "program": "our DFT code", "values": {"formation energy": -2.176}, "volume_above_measured_percent": 1.0, "vCPU_hours": 0.41, "longest_run": "Our DFT code, HSE06 relaxation (2 atoms, 1,024 k-points, 4 steps): 73 s on 16 vCPUs (Intel Xeon)", "notes_on_the_results": {"notes": ["Its formation energy is from hcp Y (space group P6_3/mmc, ferromagnetic in the lowest state that our search found in HSE06, unlike the real metal; the moments lower it by about 50 meV per atom) and orthorhombic S₈ (space group Fddd)."]}}, {"method": "HSE06+D3", "program": "our DFT code", "values": {"formation energy": -2.366}, "volume_above_measured_percent": -3.4, "vCPU_hours": 0.38, "longest_run": "Our DFT code, HSE06+D3 relaxation (2 atoms, 1,024 k-points, 5 steps): 65 s on 16 vCPUs (AMD EPYC)", "notes_on_the_results": {"notes": ["Its formation energy is from hcp Y (space group P6_3/mmc, antiferromagnetic in the lowest state that our search found in HSE06+D3, unlike the real metal) and orthorhombic S₈ (space group Fddd)."]}}, {"method": "HSEsol", "program": "our DFT code", "values": {"formation energy": -2.275}, "volume_above_measured_percent": -1.6, "vCPU_hours": 0.48, "longest_run": "Our DFT code, HSEsol relaxation (2 atoms, 1,024 k-points, 5 steps): 89 s on 16 vCPUs (Intel Xeon)", "notes_on_the_results": {"notes": ["Its formation energy is from hcp Y (space group P6_3/mmc, ferromagnetic in the lowest state that our search found in HSEsol, unlike the real metal) and orthorhombic S₈ (space group Fddd)."]}}, {"method": "PBE0", "program": "our DFT code", "values": {"formation energy": -2.156}, "volume_above_measured_percent": 0.8, "vCPU_hours": 0.26, "longest_run": "Our DFT code, PBE0 relaxation (2 atoms, 1,024 k-points, 4 steps): 40 s on 16 vCPUs (AMD EPYC)", "notes_on_the_results": {"notes": ["Its formation energy is from hcp Y (space group P6_3/mmc, ferromagnetic in the lowest state that our search found in PBE0, unlike the real metal) and orthorhombic S₈ (space group Fddd)."]}}, {"method": "r²SCAN0", "program": "our DFT code", "values": {"formation energy": -2.275}, "volume_above_measured_percent": 1.1, "vCPU_hours": 0.74, "longest_run": "Our DFT code, r²SCAN0 relaxation (2 atoms, 1,024 k-points, 4 steps): 2.5 min on 16 vCPUs (Intel Xeon)", "notes_on_the_results": {"notes": ["Its formation energy is from hcp Y (space group P6_3/mmc, antiferromagnetic in the lowest state that our search found in r²SCAN0, unlike the real metal) and orthorhombic S₈ (space group Fddd)."]}}, {"method": "r²SCANh", "program": "our DFT code", "values": {"formation energy": -2.272}, "volume_above_measured_percent": 1.7, "vCPU_hours": 0.42, "longest_run": "Our DFT code, r²SCANh relaxation (2 atoms, 1,024 k-points, 4 steps): 77 s on 16 vCPUs (Intel Xeon)", "notes_on_the_results": {"notes": ["Its formation energy is from hcp Y (space group P6_3/mmc, ferromagnetic in the lowest state that our search found in r²SCANh, unlike the real metal; the moments lower it by about 75 meV per atom) and orthorhombic S₈ (space group Fddd)."]}}]}, "without_a_value": [{"methods": ["AM05 in VASP"], "why": "Our set-up doesn't run it."}, {"methods": ["optB88-vdW in VASP"], "why": "Our set-up doesn't run it."}, {"methods": ["OFR2 in VASP"], "why": "Our set-up doesn't run it."}]}